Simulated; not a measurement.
{"formula": "La8MgGa2", "space_group": "Immm", "property": "electric field gradients and quadrupole couplings", "method": {"name": "r²SCAN", "program": "dft", "known_error": "In our tests on 74 crystals, 83 quadrupole couplings of various elements lay typically 10% from the measured ones, and within 25% four times in five, though small ones can be far off."}, "notes": ["The gradients are for atoms at rest. Vzz is the tensor's principal value of largest size. A coupling is the size of eQVzz/h, for the isotope's tabulated quadrupole moment Q (Stone, IAEA, INDC(NDS)-0833, 2021). A site's number counts its element's sites in the structure's order.", "At La1, La2, La3 and Mg, a coarser mesh of k-points may change the gradient by up to a quarter, or by 0.04 × 10²¹ V/m² where it is small."], "values": {"sites": {"La1": {"Vzz_1e21_V_per_m2": -6.35, "asymmetry": 0.25, "isotope": "139La", "quadrupole_coupling_size_MHz": 31.6, "highest_NQR_line_MHz": 6.74}, "La2": {"Vzz_1e21_V_per_m2": 16.7, "asymmetry": 0.19, "isotope": "139La", "quadrupole_coupling_size_MHz": 83.3, "highest_NQR_line_MHz": 17.8}, "La3": {"Vzz_1e21_V_per_m2": -6.59, "asymmetry": 0.67, "isotope": "139La", "quadrupole_coupling_size_MHz": 32.8, "highest_NQR_line_MHz": 6.7}, "Mg": {"Vzz_1e21_V_per_m2": 0.6, "asymmetry": 0.28, "isotope": "25Mg", "quadrupole_coupling_size_MHz": 2.9, "highest_NQR_line_MHz": 0.856}, "Ga": {"Vzz_1e21_V_per_m2": 3.02, "asymmetry": 0.45, "Vzz_axis": "along b", "isotope": "69Ga", "quadrupole_coupling_size_MHz": 12.5, "highest_NQR_line_MHz": 6.45}}}, "structure": {"cell": {"a": 5.029, "b": 8.997, "c": 15.369}, "sites": [["La", "4g", 0, 0.336, 0], ["La", "4i", 0, 0, 0.1565], ["La", "8l", 0, 0.2195, 0.3426], ["Mg", "2b", 0, 0.5, 0.5], ["Ga", "4j", 0.5, 0, 0.3034]], "relaxed_in": "r²SCAN", "starting_structure": "a calculated one from the Alexandria database"}, "ground_state": {"method": "r²SCAN", "program": "dft", "energy_above_hull_meV_per_atom": 73, "magnetic_order": "none"}, "notes_on_the_results": {"notes": ["By Löwdin's projections, Ga's p orbital along the axis of Vzz holds 0.74 electrons, and the two across it 0.78 each on average. These counts move charge from anions to cations, so they compare only between sites with like neighbours, and to about 0.03 electron. In our tests an imbalance of under 0.2 electron followed the gradient poorly."]}, "run_times": {"this_property": ["r²SCAN single point with electric field gradients (11 atoms, 540 k-points): 16 s on 16 vCPUs (AMD EPYC).", "r²SCAN single point with electric field gradients (11 atoms, 240 k-points): 43 s on 4 vCPUs (Intel Xeon).", "r²SCAN single point (11 atoms, 240 k-points): 49 s on 4 vCPUs (Intel Xeon).", "Together these used 10 vCPU-minutes."]}}